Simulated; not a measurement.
{"formula": "Ca2LaNbO6", "space_group": "R3", "property": "band gap under pressure", "method": {"name": "r²SCAN, from cells of slightly less and more volume with the shape and atoms relaxed, at 0 K", "program": "dft", "known_error": "In our tests of r²SCAN on nine mostly stiff crystals without moments, the gap's dE/d ln V was on average 1.0 eV from the measured one and its dE/dP 7 meV per GPa, though a soft crystal's error per GPa can be many times that."}, "notes": ["The remaining notes are on the crystal's structure and ground state.", "The crystal lies 60 meV per atom above another structure of this formula, one built by analogy with a form of Ca₂NdNbO₆, in space group Pc.", "In a wide-gap oxide of Ti, V, Nb, Ta, Mo or W, the gap in r²SCAN is typically 0 to 15% below the measured edge of absorption, by our tests."], "caution": "Some of these results are doubtful; see the notes after them.", "structure": {"cell": {"a": 5.771, "c": 14.967}, "sites": [["Ca", "3a", 0, 0, 0], ["Ca", "3a", 0, 0, 0.4956], ["La", "3a", 0, 0, 0.2241], ["Nb", "3a", 0, 0, 0.71], ["O", "9b", 0.0163, 0.3926, 0.4383], ["O", "9b", 0.066, 0.6712, 0.2839]], "relaxed_in": "r²SCAN", "starting_structure": "a calculated one from the Alexandria database"}, "values": {"gap_slope_with_pressure_meV_per_GPa": 7.2, "gap_slope_with_log_volume_eV": -0.86, "least_direct_gap_slope_with_log_volume_eV": -1.29, "hydrostatic_bulk_modulus_GPa": 119}, "ground_state": {"method": "r²SCAN", "program": "dft", "energy_above_hull_meV_per_atom": 60, "band_gap_eV": 4.24, "magnetic_order": "none"}, "notes_on_the_results": {"notes": ["With 2% less and more volume (steps of 0.02 in ln V), and the shape and atoms relaxed, the pressure changes by +2.47 and −2.28 GPa, which is a bulk modulus of 119 GPa. Each 1% of volume changes a by 0.23% and c by 0.54%.", "The r²SCAN gap changes by +17 meV when squeezed and by −17 meV when stretched, so dE/d ln V is −0.86 eV and dE/dP is 7.2 meV per GPa.", "The least direct gap changes by +26 meV when squeezed and by −25 meV when stretched, so its dE/d ln V is −1.29 eV and its dE/dP is 10.8 meV per GPa.", "A slope of under 1 eV in the volume is within the method's error, so even its sign is unsure."]}, "run_times": {"this_property": ["r²SCAN relaxation in a fixed cell, 5 runs (10 atoms, 320 k-points): from 12 s (4 steps) to 21 s (6 steps) on 16 vCPUs (AMD EPYC), summing to 79 s.", "r²SCAN single point with band energies, 3 runs (10 atoms, 4×4×4 k-mesh, bands at 47 k-points): 11 to 15 s each on 4 vCPUs (AMD EPYC), summing to 38 s.", "Together these used 24 vCPU-minutes."]}}